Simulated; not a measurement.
{"material": "amorphous Ge₂₇Te₃₆Se₂₇S₁₀", "nominal_atomic_percent": {"Ge": 27.0, "S": 10.0, "Se": 27.0, "Te": 36.0}, "how_its_cells_were_made": "A learned potential (a NEP) cooled 6 melts of about 100 atoms (starting temperature 1200 K) at 0.7 K/ps, under 0.3 GPa, and another, PET-MAD, annealed them. VASP, in r²SCAN+rVV10 without spin, then relaxed each glass's atoms and volume at 0 K. The melts were cooled under a load, which was chosen to bring six trial glasses near their measured densities. So fast a quench leaves more disorder than a real glass has, and the composition may really crystallise or unmix.", "cell": "Number 6 of 6. One cell's values scatter about the glass's.", "atoms_in_the_cell": {"Ge": 27, "S": 10, "Se": 27, "Te": 36}, "structure": {"method": "A learned potential's quench, last relaxed in r²SCAN+rVV10 by our DFT code.", "cubic_cell_side_angstrom": 14.888, "positions_angstrom": {"Ge": [[9.12, 0.37, 13.29], [6.76, 10.64, 4.44], [14.16, 10.91, 8.5], [8.78, 13.57, 10.06], [1.87, 6.77, 10.94], [10.89, 1.82, 4.07], [8.13, 3.81, 5.13], [6.12, 8.43, 1.84], [9.23, 1.99, 7.42], [13.96, 6.39, 5.99], [14.8, 8.81, 3.15], [12.52, 10.28, 1.16], [6.03, 4.75, 2.25], [14.19, 3.37, 3.88], [5.67, 11.88, 1.41], [9.46, 7.67, 0.11], [2.86, 10.26, 8.97], [7.05, 4.22, 10.57], [7.29, 5.23, 13.67], [13.19, 12.49, 3.25], [6.01, 0.99, 11.16], [7.79, 11.44, 7.33], [10.59, 14.38, 1.2], [3.59, 14.43, 2.31], [0.57, 0.11, 4.81], [5.21, 7.31, 9.87], [1.88, 13.9, 8.26]], "S": [[1.14, 9.99, 7.62], [6.6, 2.35, 9.47], [7.52, 1.8, 5.77], [3.93, 12.26, 2.78], [0.39, 2.25, 5.54], [7.72, 4.27, 0.77], [12.86, 4.99, 4.63], [5.46, 9.93, 0.31], [5.3, 9.04, 3.83], [11.28, 1.69, 6.22]], "Se": [[7.72, 7.52, 13.35], [3.42, 5.78, 9.49], [6.64, 5.51, 4.42], [3.49, 12.51, 9.36], [6.42, 13.66, 10.54], [8.42, 7.97, 2.24], [12.8, 1.99, 2.59], [5.42, 4.72, 12.28], [10.38, 1.58, 0.01], [2.36, 9.28, 11.21], [5.17, 0.84, 3.47], [0.84, 7.61, 4.98], [13.32, 14.0, 5.09], [8.49, 9.74, 5.77], [12.63, 8.08, 2.49], [0.31, 11.17, 3.31], [5.91, 13.68, 14.76], [3.67, 14.57, 14.82], [9.24, 4.61, 7.07], [7.02, 1.6, 13.24], [1.23, 14.87, 2.52], [7.7, 11.81, 2.59], [2.34, 13.86, 5.91], [4.82, 6.52, 1.21], [9.77, 14.7, 3.41], [9.69, 3.74, 3.38], [0.92, 4.28, 2.33]], "Te": [[7.25, 10.31, 9.63], [9.4, 13.47, 7.53], [10.29, 0.57, 10.97], [0.33, 4.95, 7.76], [13.09, 13.66, 0.87], [7.29, 6.09, 8.79], [13.41, 6.36, 0.34], [2.76, 1.39, 8.89], [5.65, 12.27, 6.08], [0.72, 2.74, 0.34], [13.76, 2.39, 10.04], [11.95, 7.76, 7.0], [1.57, 8.11, 1.29], [0.73, 12.91, 12.24], [2.13, 6.06, 13.35], [1.55, 11.89, 14.7], [12.83, 1.94, 12.57], [9.46, 11.29, 11.05], [13.03, 11.98, 12.27], [4.1, 3.02, 2.65], [13.53, 9.71, 10.74], [4.84, 9.02, 7.88], [10.82, 5.44, 0.49], [11.05, 11.14, 3.46], [11.65, 3.99, 9.1], [0.14, 9.5, 14.31], [9.1, 12.91, 14.43], [14.44, 6.63, 9.79], [4.75, 8.75, 12.05], [9.18, 3.94, 12.23], [10.9, 9.52, 14.03], [12.58, 10.34, 6.45], [14.48, 4.31, 13.21], [3.41, 1.22, 11.53], [14.31, 13.51, 8.97], [11.1, 5.69, 11.13]]}}, "density": {"method": "The volume that VASP's r²SCAN+rVV10 gave after the learned potential's quench.", "known_error": "It was about 4% under the measured density in 32 chalcogenide glasses and films.", "g_per_cm3": 4.53}, "thermal_conductivity": {"method": "Calculated by the harmonic theory of Allen and Feldman, in r²SCAN+rVV10 without spin, by our plane-wave PAW DFT code. That relaxed the cell's atoms again at its volume, to 0.003 eV/Å, and found its force constants by perturbation theory, at 300 eV and Γ. They were interpolated to 4×4×4 wavevectors, with the long-ranged forces of the Born charges. A mode's diffusivity sums its couplings to the others by the heat flux, and we gave that sum's delta function a Gaussian's standard deviation of 0.37 meV, which is four spacings of the lower half of the modes. The modes have Bose–Einstein statistics, and the structure is frozen at every temperature. Anharmonicity, the long free paths of sound waves, any electrons' heat and a film's interfaces are left out.", "known_error": "It usually reads low, and it failed its check on changes. For about 35 chalcogenide glasses and films at room temperature, it gave a median of about 0.75 of the measured value, and 0.6 to 1.15 for eight in ten. Most bulk selenides read about 0.7, as did Ge₂Sb₂Te₅, the best-measured film, while one laboratory's films and two Te-rich glasses mostly read high. It followed the changes among bulk Ge–Ga–Se glasses, but among like tellurides it did worse than assuming none. Other temperatures are unchecked, and many such glasses soften or crystallise below 600 K.", "at_300_k_w_per_m_k": 0.125, "along_x_y_and_z_at_300_k_w_per_m_k": [0.11, 0.137, 0.129], "by_temperature_w_per_m_k": {"100 K": 0.115, "150 K": 0.121, "200 K": 0.123, "250 K": 0.125, "300 K": 0.125, "400 K": 0.126, "500 K": 0.127, "600 K": 0.127}}, "dielectric_response": {"method": "Perturbation theory in r²SCAN+rVV10 by our DFT code, on one shifted k-point, with the ions' part from the harmonic modes at Γ. One soft mode can dominate that part in a cell.", "known_error": "These weren't checked against measurements, and defect levels in a quenched cell's gap can inflate them. In 99 chalcogenide cells the electronic constant was a median 6% above that of a method in VASP, and the static one 9%. In this cell, the program warned that the k-points may be too few for this response.", "electronic_dielectric_constant": 9.13, "static_dielectric_constant": 15.0, "mean_born_charges_e": {"Ge": 2.48, "S": -1.94, "Se": -1.42, "Te": -0.25}}, "run_times": ["r²SCAN+rVV10 relaxation, perturbation theory with a field and Allen–Feldman sums in our DFT code (100 atoms): 1,035 s on 16 vCPUs (AMD EPYC)."]}